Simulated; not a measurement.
{"formula": "La3Rh4Sn13", "space_group": "Pm-3n", "property": "surface energy and work function", "of": {"face": "(1 0 0)", "terminations": ["half a plane of Sn, with 2 Sn at 0.40 Å and LaRh4 at 0.95 Å beneath it as cut", "half a plane of Sn, with La2Sn5 at 1.51 Å beneath it as cut"]}, "method": {"name": "r²SCAN on a slab", "program": "dft", "known_error": "In our r²SCAN tests, work functions were 0.2 eV too low on average and up to 0.7 (37 faces of 16 crystals), and five elements' mean surface energies within 21% of measurement; compounds' are untested."}, "notes": ["The surface stress is rough: in our test on one face of a metal, it went from 0.8 to 1.9 N/m with the mesh and the thickness.", "The cut leaves half of one plane on each side, and a face that ends in a whole plane can have very different values.", "The cut breaks 13.5 La–Sn (3.44 to 3.45 Å), 10.4 Sn–Sn (3.01 to 3.35 Å), 6.2 Rh–Sn (2.68 Å) and 4.2 La–Rh (3.47 Å) bonds per nm², for the two new faces together.", "The slab's two sides differ, so its energy and stress are their means, and any pair of numbers is in the order of the terminations.", "The slab is bare and stoichiometric. A learned potential (PET-OMat) chose its cut and starting positions, from which r²SCAN relaxed it, with its middle held. A reconstruction may have been missed, and no other thickness was tried.", "The values leave out spin–orbit coupling."], "values": {"mean_surface_energy_J_per_m2": 0.92, "work_function_eV": [4.31, 3.83], "mean_tensile_surface_stress_averaged_over_directions_N_per_m": 1.6, "outer_atoms_move_out_from_slab_middle_A": [{"Sn": 0.09}, {"Sn": -0.03}]}, "structure": {"cell": {"a": 9.808}, "sites": [["La", "6c", 0.25, 0, 0.5], ["Rh", "8e", 0.25, 0.25, 0.25], ["Sn", "2a", 0, 0, 0], ["Sn", "24k", 0, 0.1536, 0.3052]], "relaxed_in": "r²SCAN", "starting_structure": "a measured one from the Crystallography Open Database", "slab": {"atoms": 80, "thickness_A": 19.6, "surface_cell": {"a": 9.81, "b": 9.81, "gamma": 90.0}}}, "ground_state": {"method": "r²SCAN", "program": "dft", "energy_above_hull_meV_per_atom": 0, "magnetic_order": "none"}, "notes_on_the_results": {"notes": ["Relaxing forms new Rh–Sn bonds of 2.97 Å in place of severed ones.", "Another cut of this face gives 0.89 J/m², as the mean of its two sides."]}, "run_times": {"this_property": ["The learned potential PET-OMat, first guess at the structure, which DFT may not use (40 atoms): 6 s on 4 vCPUs (AMD EPYC).", "The learned potential PET-OMat, screening and relaxations of candidate slabs, 4 runs: from 60 s (at most 112 atoms, 1 face) to 2.9 min (at most 112 atoms, 3 faces) on 16 vCPUs (Intel Xeon), summing to 8.2 min.", "r²SCAN relaxation in a fixed cell, 5 runs (80 atoms, cell with vacuum): from 4.2 min (16 k-points, 8 steps) to 11 min (16 k-points, 10 steps) on 16 vCPUs (Intel Xeon), summing to 33 min.", "r²SCAN single point, 8 runs: from 64 s (40 atoms, 252 k-points) to 4.8 min (80 atoms, 36 k-points, cell with vacuum) on 16 vCPUs (Intel Xeon), summing to 25 min.", "Together these used 18 vCPU-hours.", "These runs were for 5 cuts of its faces together."]}}